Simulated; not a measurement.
{"formula": "Na2Hf2SnSe6", "space_group": "C2/m", "property": "Bader charges", "method": {"name": "r²SCAN+rVV10, with Bader's analysis of the density", "program": "our DFT code", "known_error": "In our tests on over 100 crystals, our DFT code's and VASP's mean charges of an element differed by 0.01 e in the median, and by about 0.3 e at most, in perchlorates, where our DFT code's match a calculation with all the electrons."}, "notes": ["A Bader charge is not an oxidation state: in a salt it's usually smaller, and in an alloy it also counts how the atoms share the space.", "Our own script averages the atoms' charges, and gives any maximum of the density on a bond between two like atoms of a non-metal or metalloid to those atoms.", "The values leave out spin–orbit coupling.", "The remaining notes are on the crystal's structure and ground state.", "The gap in r²SCAN+rVV10 is typically 20 to 30% too narrow, by our tests."], "structure": {"cell": {"a": 6.851, "b": 12.032, "c": 7.135, "beta": 107.7}, "sites": [["Na", "4g", 0, 0.1559, 0], ["Hf", "4h", 0, 0.3332, 0.5], ["Sn", "2c", 0, 0, 0.5], ["Se", "4i", 0.2937, 0, 0.2726], ["Se", "8j", 0.2494, 0.1805, 0.7241]], "relaxed_in": "r²SCAN+rVV10", "starting_structure": "a calculated one from the Alexandria database"}, "values": {"mean_charges_e": {"Na": 0.86, "Hf": 2.1, "Sn": 0.98, "Se": -1.15}, "mean_basin_volumes_Å3": {"Na": 9.5, "Hf": 13.5, "Sn": 22.0, "Se": 35.2}}, "ground_state": {"method": "r²SCAN+rVV10", "program": "our DFT code", "energy_above_hull_meV_per_atom": 19, "magnetic_order": "none"}, "run_times": {"this_property": ["Our DFT code, r²SCAN+rVV10 single point with Bader charges (11 atoms, 160 k-points): 13 s on 16 vCPUs (Intel Xeon)."]}}